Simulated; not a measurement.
{"formula": "NiMnO3", "space_group": "R-3", "property": "electronic permittivity and Born charges", "method": {"name": "HSE06 perturbation theory, with the ions held, on the structure from r²SCAN+U (U = 2.4 eV on Ni and 1.7 eV on Mn), in its magnetic order", "program": "dft", "known_error": "In our tests of HSE06 on 15 magnetic insulators, beside four in which it gave no value or didn't finish, the electronic permittivity was typically 6% from the measured one, and no crystal's mean error was much over 10%, except in two compounds of Eu, whose values were 20 and 51% too high."}, "notes": ["The indices and the reflectance, at normal incidence, hold well below the gap and above the vibrations, and the polarisability is by Clausius and Mossotti's relation. A single permittivity is a mean over directions, and the single index and the reflectance follow from the mean electronic permittivity. The principal indices are listed lowest first, and the birefringence is their spread.", "Tensors have x along a and y in the plane of a and b, and a Born tensor is that of the atom at its site's listed position, with a row for each direction of the field.", "The structure's stability wasn't tested in HSE06.", "The remaining notes are on the crystal's structure and ground state.", "In our tests on oxides, the gap in r²SCAN with a U missed measured ones by 0.5 eV on average, and was about as often too wide as too narrow.", "r²SCAN+U can choose the wrong magnetic order, or give one to a crystal that really has none."], "structure": {"cell": {"a": 4.908, "c": 13.619}, "sites": [["Ni", "6c", 0, 0, 0.1441], ["Mn", "6c", 0, 0, 0.3433], ["O", "18f", 0.019, 0.3147, 0.2555]], "relaxed_in": "r²SCAN+U (U = 2.4 eV on Ni and 1.7 eV on Mn)", "starting_structure": "a calculated one from the Materials Project"}, "values": {"electronic_permittivity": 6.46, "refractive_index": 2.54, "principal_refractive_indices": [2.44, 2.592, 2.592], "birefringence": 0.152, "reflectance_below_the_gap": 0.19, "electronic_polarisability_Å3_per_formula_unit": 7.3, "electronic_permittivity_tensor": [[6.72, 0, 0], [0, 6.72, 0], [0, 0, 5.96]], "born_charges_e": [{"site": "Ni", "mean": 2.22, "tensor": [[1.9, 0.33, 0], [-0.33, 1.9, 0], [0, 0, 2.86]]}, {"site": "Mn", "mean": 4.25, "tensor": [[4.9, -0.19, 0], [0.19, 4.9, 0], [0, 0, 2.93]]}, {"site": "O", "mean": -2.16, "tensor": [[-1.52, -0.02, -0.73], [0.08, -3.02, -0.32], [-0.65, -0.42, -1.93]]}]}, "ground_state": {"method": "r²SCAN+U", "program": "dft", "energy_above_hull_meV_per_atom": 0, "magnetic_order": "ferrimagnetic"}, "run_times": {"this_property": ["HSE06 single point (10 atoms, 4×4×4 k-mesh, spin-polarised): 40 s on 16 vCPUs (Intel Xeon).", "HSE06 DFPT permittivity and Born charges with their ground state (10 atoms, 4×4×4 k-mesh, spin-polarised): 7.2 min on 16 vCPUs (AMD EPYC).", "Together these used 2.1 vCPU-hours."]}}